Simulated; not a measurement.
{"formula": "SrIr4In2Ge4", "space_group": "I-42m", "property": "band gap", "method": {"name": "HSE06, without phonons or spin–orbit coupling, but for the values that name the coupling", "program": "dft", "known_error": "In our tests on nine compounds of Pd, Pt or Ir without moments, none an oxide, fluoride or chloride, HSE06 missed the measured gap by 0.3 eV on average, either way."}, "notes": ["In our tests on eight semiconductors of Ru or Ir, HSE06's gaps were 0.3 eV wider than measured on average, and r²SCAN's were the nearer in six.", "HSE06's band edges were sought on its k-mesh, at points where the ground state's bands lie at or near their edges, and where its own levels pointed to a narrower gap. So a place that symmetry doesn't fix is usually taken from those bands, and is only rough.", "The change that spin–orbit coupling makes to the gap is from HSE06 made self-consistent with it.", "Coordinates of k are in the reciprocal axes of the conventional cell."], "structure": {"cell": {"a": 6.957, "c": 8.74}, "sites": [["Sr", "2a", 0, 0, 0], ["Ir", "8i", 0.1573, 0.1573, 0.3969], ["In", "4c", 0, 0.5, 0], ["Ge", "8i", 0.1832, 0.1832, 0.6931]], "relaxed_in": "r²SCAN", "starting_structure": "a calculated one, made by putting other elements into a structure from the Materials Project or the Crystallography Open Database and relaxing it with the learned potential PET-OMat"}, "values": {"band_gap_eV": 0.45, "gap_type": "indirect", "valence_top_at": "zone-boundary point k = (0.5, 0.5, 0)", "conduction_bottom_at": "near k = (0.29, 0, 0.04)", "least_direct_gap_eV": 0.92, "least_direct_gap_at": "near k = (0.29, 0, 0.31)", "band_gap_with_spin_orbit_eV": 0.35, "least_direct_gap_with_spin_orbit_eV": 0.85}, "measured": ["Measured: band gap 0.25 eV (optical)."], "ground_state": {"method": "r²SCAN", "program": "dft", "energy_above_hull_meV_per_atom": 0, "band_gap_eV": 0.23, "band_gap_with_spin_orbit_eV": 0.15, "magnetic_order": "none"}, "run_times": {"this_property": ["HSE06 single point with band energies, 3 runs (11 atoms, 75 k-points): from 41 s (bands at 5 k-points) to 80 s (bands at 12 k-points) on 16 vCPUs, summing to 3.2 min.", "HSE06 single point with band energies (11 atoms, 16 k-points, bands at 2 k-points): 20 s on 16 vCPUs (AMD EPYC).", "HSE06+SOC single point with band energies (11 atoms, 16 k-points, bands at 2 k-points): 2.4 min on 16 vCPUs (AMD EPYC).", "Together these used 95 vCPU-minutes."]}}